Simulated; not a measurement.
{"material": "amorphous SiO₂/largely crystalline HfO₂ with an oxide layer of 75% Al and 25% Ti", "family": "dipole layers between amorphous silica and largely crystalline hafnia", "design": {"dopant": "Al", "codopant": "Ti", "share": 25}, "added_cations_1e14_per_cm2": {"Al": 5.44, "Ti": 1.81}, "method": "Learned potentials made this structure. NEP89 quenched the two films, and PET-MAD relaxed them, and then, with every mass set to 25 u, melted the middle of the stack at 5000 K, held it at 3200 K for 4.5 ps, cooled it to 1400 K in 9 ps and then to 100 K, and relaxed it. r²SCAN at 500 eV (PAW, Γ point, dipole correction) then relaxed it for up to 12 steps, towards 0.12 eV/Å. Atoms tagged 0 stayed where the potentials put them, and those tagged 2 moved as one body. The undoped stacks' and crystalline oxides' values were calculated beforehand in the DFT code, with the same PAW files. A threshold shift is the vacuum step of a blank, which is the same stack with a layer of HfO₂, less this stack's.", "check_against_measurements": "This method missed its check: for six elements, differences between mean shifts were 0.32 V off, where 0.25 was allowed and predicting no change gives 0.44. That supports a large change's direction, and not its size. The other quantities are unchecked. Measured with Al alone, in other stacks: +40 mV for each 10¹⁴/cm² (Suarez-Segovia et al., IEEE Electron Device Letters), and +0.12 V for 0.56 nm of its oxide (Zheng et al., IEEE Transactions on Electron Devices, 2022). Measured with Ti alone, in other stacks: about +0.25 V for 1 nm of its oxide (Maeng et al., Applied Physics Letters 96, 082905, 2010).", "limits": "There is no silicon channel, gate metal or fixed charge, and the layer was put at the interface by hand. The potentials have no explicit long-range electrostatics. PET-MAD's energies favour large dipoles more than r²SCAN's do, so it probably exaggerates differences between layers. The slab's free faces can set its gap. The melt's height is fixed by an assumed volume for each oxide, which the added thickness mostly repeats.", "note": "This is one small glass. Its step scatters from glass to glass by 0.6 to 1.2 V, depending on the layer, so only the mean of many is a prediction. A state's shares are as the DFT code divides it among the atoms, and another division would give other shares.", "zero_of_the_shifts": "The blank only adds HfO₂ to HfO₂, which should shift nothing, yet its vacuum step lies 0.26 ± 0.05 V from that of the stack with no layer, for an unknown cause. So the zero of these shifts is unsure by about that much, and those from the blank were mostly more negative than the measured ones.", "threshold_shift_of_all_cells_V": {"mean": 0.167, "standard_error": 0.069, "cells": 128, "mean_from_the_stack_with_no_layer": 0.431}, "r2SCAN": {"vacuum_step_hafnia_less_silica_eV": -1.862, "slab_gap_eV": 3.634, "highest_filled_state_shares": {"O": 0.96, "Si": 0.03, "Hf": 0.01, "Al": 0.0, "Ti": 0.0}, "lowest_empty_state_shares": {"O": 0.21, "Si": 0.01, "Hf": 0.02, "Al": 0.01, "Ti": 0.75}, "threshold_shift_V": 0.0, "largest_force_left_eV_per_angstrom": 0.028, "dopants": {"Al": {"effective_coordination_number": 4.0, "oxygen_bond_angstrom": 1.774, "share_of_its_oxygens_on_Si": 0.26, "share_of_its_oxygens_on_Hf": 0.74}, "Ti": {"effective_coordination_number": 4.08, "oxygen_bond_angstrom": 1.866, "share_of_its_oxygens_on_Si": 0.44, "share_of_its_oxygens_on_Hf": 0.44}}, "Si_O_Si_bridges": 41, "oxygens_on_one_Si": 14, "O_O_bonds": 0}, "structure_from_the_learned_potentials": {"cell_angstrom": [10.5, 10.5, 28.0], "elements": "O O O O Si O Si O O O O O Si O O Si Si Si O Si Si O O O Si O Si O O Si O O O Si O O O O O Si Si O O Si O O O O O Si Si O O O O O O Si Si O Si O O O Si Si O O Si O O Si O Hf Hf O O O O O O O O O O O O Hf O O Hf Hf O O O Hf Hf O O Hf O Hf Hf O Hf Hf Hf Hf O O Hf O Hf O O O O O O O O O O Hf O O O O Hf Hf Hf Hf O O O O Hf O Hf O O Hf O O O O Al Al O O Al O O O O O Al Al O Ti Ti O Al O O", "tags": "010011110010000101000110111100010010000011101100100010111111000110101101212112222211122112221222111211121121112222121111211121222112122222212111111111111111111111111", "positions_angstrom": [[7.958, 3.794, 7.371], [5.942, 8.474, 9.819], [5.118, 6.359, 5.071], [9.864, 5.05, 5.82], [2.919, 9.676, 9.293], [0.137, 2.078, 14.129], [1.07, 1.17, 13.2], [5.462, 10.483, 11.375], [9.252, 0.925, 7.523], [0.346, 1.408, 5.39], [2.624, 4.14, 11.91], [6.62, 9.999, 7.385], [1.799, 3.466, 8.334], [5.679, 4.941, 7.16], [5.818, 0.955, 5.212], [0.646, 6.744, 11.362], [1.825, 1.175, 6.067], [4.958, 8.957, 11.072], [1.164, 7.209, 6.278], [4.845, 2.131, 5.763], [5.746, 4.946, 5.527], [6.402, 3.376, 9.438], [7.352, 1.88, 11.642], [1.703, 10.051, 6.073], [0.852, 1.352, 10.124], [5.257, 8.019, 12.349], [8.298, 5.861, 11.399], [7.534, 4.446, 11.445], [5.318, 7.782, 7.401], [0.31, 5.913, 6.852], [3.46, 8.271, 5.726], [2.203, 0.553, 9.705], [8.858, 8.914, 8.552], [5.643, 9.071, 8.334], [4.458, 5.746, 10.872], [2.117, 8.838, 8.151], [7.311, 4.863, 5.062], [4.976, 3.59, 5.011], [1.847, 2.175, 7.355], [2.095, 8.552, 6.553], [9.35, 7.487, 9.146], [1.2, 7.397, 12.747], [7.606, 0.22, 9.8], [9.296, 1.217, 5.893], [9.863, 5.788, 11.818], [0.78, 2.83, 9.46], [4.357, 10.012, 8.652], [9.771, 6.56, 7.877], [8.216, 6.615, 9.956], [6.4, 3.652, 7.844], [5.002, 7.804, 5.801], [8.697, 2.614, 5.317], [10.499, 7.782, 10.27], [8.28, 0.032, 5.344], [10.159, 0.347, 9.78], [5.051, 5.253, 13.624], [3.061, 4.046, 9.217], [8.906, 0.009, 8.846], [7.077, 0.304, 11.35], [1.798, 6.032, 10.483], [6.719, 10.214, 5.748], [3.318, 1.574, 5.489], [5.481, 2.404, 7.273], [0.745, 1.559, 11.699], [1.714, 3.743, 16.239], [8.514, 4.124, 5.875], [3.374, 8.877, 10.648], [6.064, 8.851, 5.123], [6.558, 3.193, 11.053], [7.766, 4.358, 14.774], [1.253, 4.799, 7.584], [3.052, 4.981, 10.594], [6.291, 2.44, 21.165], [1.371, 0.011, 17.406], [7.756, 2.438, 22.558], [1.582, 2.378, 17.154], [7.971, 0.756, 18.919], [1.038, 5.941, 21.169], [1.038, 9.445, 21.165], [1.041, 2.444, 21.175], [9.014, 9.454, 20.968], [3.802, 7.694, 22.924], [7.523, 9.161, 17.202], [9.986, 10.095, 16.816], [3.086, 7.435, 15.415], [6.608, 4.186, 22.987], [3.765, 9.455, 20.969], [4.14, 9.593, 18.717], [5.086, 0.18, 14.816], [3.8, 4.192, 22.935], [5.178, 7.689, 21.459], [7.761, 5.937, 22.557], [9.302, 8.266, 18.873], [1.363, 7.693, 22.977], [9.016, 2.441, 20.976], [5.172, 0.691, 21.458], [9.151, 3.017, 15.019], [4.077, 6.704, 17.997], [0.528, 0.926, 19.249], [10.422, 0.694, 21.46], [5.397, 0.558, 19.407], [9.391, 7.905, 16.859], [7.679, 9.28, 19.29], [6.614, 7.688, 22.983], [6.076, 7.304, 17.134], [6.518, 2.456, 18.87], [7.761, 9.442, 22.554], [1.813, 2.367, 19.188], [0.31, 3.925, 19.227], [2.573, 3.739, 14.912], [2.51, 5.941, 22.554], [6.288, 9.44, 21.169], [2.509, 2.442, 22.563], [9.048, 4.192, 22.931], [5.547, 5.291, 16.522], [1.356, 0.691, 22.987], [2.985, 0.75, 18.583], [2.566, 4.77, 17.285], [7.972, 6.455, 17.172], [4.94, 3.818, 19.001], [9.048, 0.69, 22.933], [2.429, 0.087, 15.818], [6.343, 1.695, 17.049], [9.472, 4.601, 17.9], [6.605, 0.691, 22.983], [2.19, 8.776, 18.149], [3.798, 0.694, 22.931], [1.36, 4.195, 22.989], [10.426, 7.694, 21.456], [8.324, 0.677, 16.925], [2.112, 7.0, 17.112], [10.424, 4.19, 21.463], [0.926, 10.09, 13.561], [9.015, 5.943, 20.972], [9.052, 7.695, 22.925], [3.768, 5.938, 20.971], [2.509, 9.445, 22.553], [3.765, 2.446, 20.977], [5.173, 4.187, 21.463], [9.122, 2.58, 16.969], [6.289, 5.936, 21.172], [3.803, 3.473, 13.292], [5.915, 8.138, 19.14], [7.325, 6.664, 12.482], [0.73, 8.006, 15.786], [8.629, 8.166, 14.746], [4.324, 4.966, 17.794], [6.069, 1.523, 15.307], [7.842, 1.358, 15.011], [5.162, 3.142, 11.825], [5.412, 6.271, 12.24], [7.798, 3.933, 18.761], [4.753, 9.029, 16.92], [7.666, 9.747, 12.466], [0.158, 4.27, 16.024], [0.161, 6.368, 17.634], [6.047, 4.593, 14.963], [4.435, 8.678, 15.161], [2.717, 1.556, 13.365], [1.632, 8.465, 14.156], [7.337, 8.283, 13.629], [6.012, 7.846, 15.024], [3.399, 0.35, 14.407], [5.313, 2.973, 14.763], [3.359, 9.202, 13.797]]}, "structure_after_r2SCAN": {"cell_angstrom": [10.5, 10.5, 28.0], "elements": "O O O O Si O Si O O O O O Si O O Si Si Si O Si Si O O O Si O Si O O Si O O O Si O O O O O Si Si O O Si O O O O O Si Si O O O O O O Si Si O Si O O O Si Si O O Si O O Si O Hf Hf O O O O O O O O O O O O Hf O O Hf Hf O O O Hf Hf O O Hf O Hf Hf O Hf Hf Hf Hf O O Hf O Hf O O O O O O O O O O Hf O O O O Hf Hf Hf Hf O O O O Hf O Hf O O Hf O O O O Al Al O O Al O O O O O Al Al O Ti Ti O Al O O", "tags": "010011110010000101000110111100010010000011101100100010111111000110101101212112222211122112221222111211121121112222121111211121222112122222212111111111111111111111111", "positions_angstrom": [[7.958, 3.794, 7.371], [5.961, 8.503, 9.819], [5.118, 6.359, 5.071], [9.864, 5.05, 5.82], [2.914, 9.689, 9.287], [0.326, 2.231, 14.115], [1.203, 1.311, 13.147], [5.486, 10.543, 11.349], [9.252, 0.925, 7.523], [0.346, 1.408, 5.39], [2.674, 4.233, 11.8], [6.62, 9.999, 7.385], [1.799, 3.466, 8.334], [5.679, 4.941, 7.16], [5.818, 0.955, 5.212], [0.739, 6.81, 11.287], [1.825, 1.175, 6.067], [4.975, 9.021, 11.054], [1.164, 7.209, 6.278], [4.845, 2.131, 5.763], [5.746, 4.946, 5.527], [6.444, 3.395, 9.429], [7.418, 1.889, 11.618], [1.703, 10.051, 6.073], [0.841, 1.373, 10.104], [5.328, 8.073, 12.307], [8.41, 5.86, 11.36], [7.746, 4.402, 11.392], [5.318, 7.782, 7.401], [0.31, 5.913, 6.852], [3.46, 8.271, 5.726], [2.185, 0.563, 9.682], [8.858, 8.914, 8.552], [5.643, 9.071, 8.334], [4.523, 5.814, 10.745], [2.117, 8.838, 8.151], [7.311, 4.863, 5.062], [4.976, 3.59, 5.011], [1.847, 2.175, 7.355], [2.095, 8.552, 6.553], [9.382, 7.503, 9.129], [1.344, 7.486, 12.635], [7.584, 0.265, 9.731], [9.296, 1.217, 5.893], [9.976, 5.849, 11.792], [0.764, 2.85, 9.438], [4.357, 10.012, 8.652], [9.771, 6.56, 7.877], [8.27, 6.618, 9.935], [6.4, 3.652, 7.844], [5.002, 7.804, 5.801], [8.697, 2.614, 5.317], [10.537, 7.841, 10.231], [8.28, 0.032, 5.344], [10.136, 0.367, 9.802], [5.11, 5.399, 13.513], [3.092, 4.052, 9.159], [8.909, 0.013, 8.834], [7.105, 0.336, 11.288], [1.863, 6.113, 10.36], [6.719, 10.214, 5.748], [3.318, 1.574, 5.489], [5.481, 2.404, 7.273], [0.771, 1.658, 11.666], [1.804, 3.983, 16.067], [8.514, 4.124, 5.875], [3.387, 8.918, 10.654], [6.064, 8.851, 5.123], [6.677, 3.222, 11.022], [7.867, 4.563, 14.608], [1.253, 4.799, 7.584], [3.109, 5.054, 10.48], [6.446, 2.704, 20.928], [1.527, 0.246, 17.194], [7.911, 2.702, 22.321], [1.687, 2.594, 16.935], [8.141, 0.995, 18.702], [1.193, 6.205, 20.932], [1.193, 9.709, 20.928], [1.196, 2.708, 20.938], [9.169, 9.718, 20.731], [3.957, 7.958, 22.687], [7.693, 9.391, 17.001], [10.151, 10.32, 16.596], [3.24, 7.619, 15.23], [6.763, 4.45, 22.75], [3.92, 9.719, 20.732], [4.292, 9.86, 18.491], [5.299, 0.329, 14.608], [3.955, 4.456, 22.698], [5.333, 7.953, 21.222], [7.916, 6.202, 22.32], [9.458, 8.511, 18.68], [1.518, 7.957, 22.74], [9.171, 2.706, 20.739], [5.327, 0.955, 21.22], [9.289, 3.255, 14.829], [4.228, 6.901, 17.806], [0.666, 1.175, 19.027], [10.577, 0.958, 21.223], [5.57, 0.799, 19.176], [9.555, 8.127, 16.672], [7.825, 9.534, 19.07], [6.768, 7.953, 22.746], [6.219, 7.48, 16.985], [6.675, 2.682, 18.649], [7.916, 9.706, 22.317], [1.938, 2.627, 18.962], [0.44, 4.192, 19.013], [2.652, 3.999, 14.742], [2.665, 6.205, 22.317], [6.443, 9.704, 20.932], [2.664, 2.706, 22.326], [9.203, 4.457, 22.694], [5.695, 5.472, 16.366], [1.512, 0.955, 22.75], [3.13, 1.013, 18.383], [2.682, 4.979, 17.122], [8.143, 6.655, 17.034], [5.096, 4.055, 18.806], [9.202, 0.954, 22.696], [2.659, 0.309, 15.664], [6.506, 1.893, 16.84], [9.57, 4.875, 17.698], [6.76, 0.955, 22.746], [2.364, 9.021, 17.957], [3.954, 0.958, 22.694], [1.515, 4.459, 22.752], [10.58, 7.958, 21.219], [8.496, 0.906, 16.715], [2.27, 7.231, 16.948], [10.579, 4.454, 21.226], [1.071, 10.226, 13.477], [9.17, 6.208, 20.735], [9.208, 7.959, 22.688], [3.923, 6.203, 20.734], [2.664, 9.71, 22.316], [3.92, 2.71, 20.74], [5.328, 4.451, 21.226], [9.238, 2.829, 16.772], [6.444, 6.201, 20.935], [3.884, 3.642, 13.181], [6.05, 8.374, 18.946], [7.387, 6.669, 12.385], [0.909, 8.237, 15.629], [8.79, 8.229, 14.576], [4.444, 5.169, 17.603], [6.237, 1.702, 15.103], [8.01, 1.579, 14.804], [5.288, 3.258, 11.792], [5.486, 6.348, 12.101], [7.932, 4.169, 18.575], [4.912, 9.209, 16.72], [7.748, 9.766, 12.346], [0.261, 4.532, 15.849], [0.329, 6.617, 17.454], [6.15, 4.752, 14.813], [4.609, 8.831, 14.964], [2.846, 1.715, 13.24], [1.81, 8.604, 14.002], [7.468, 8.312, 13.493], [6.17, 7.964, 14.891], [3.609, 0.524, 14.239], [5.4, 3.136, 14.656], [3.52, 9.388, 13.627]]}, "run_times": ["melt and quench of 2 cells with the learned potential PET-MAD, 64 runs (165 atoms): 2,324 to 6,083 s each on 4 vCPUs (AMD EPYC, Intel Xeon).", "r²SCAN relaxation, 128 runs (165 atoms): 109 to 715 s each on 16 vCPUs (AMD EPYC, Intel Xeon).", "HSE06 single point, 4 runs (165 atoms): 461 to 932 s each on 16 vCPUs (AMD EPYC, Intel Xeon)."]}